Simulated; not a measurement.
{"formula": "CoGe", "space_group": "P6_3/mmc", "property": "orbital make-up of the electronic states", "method": {"name": "r²SCAN, with Löwdin's projections of the states", "program": "our DFT code", "known_error": "In our tests on 61 crystals, our DFT code and VASP agreed within 0.05 eV on a centre and 1 point on a share nine times in ten, but another choice of orbitals often changes a share by 10 to 60% of itself, and typically moves a centre by 0.1 eV, or by 0.3 for an early metal's d and 0.7 for a metal's p."}, "notes": ["Our DFT code projects the states on free atoms' orbitals, made orthogonal by Löwdin's method, and our own script averages over energy, so counts and shares are approximate.", "A shell's centre is the mean energy of the middle 80% of its filled states, over all its element's atoms, and its marks are the means around their 10% and 90% points. Its count includes its share of the bonds, so a formally empty shell has one too.", "Energies are from the Fermi level, and states are counted down to −12 eV, or −17 for Ge 4s and Ge 4p. A shell may have gaps between its marks, so its centre is a mean and needn't be a level. Weight in a distant band can pull a mark far out, and the centre too.", "Densities of states are of both spins, and are converged to about 5%, except beside narrow peaks and in dips. Those at the Fermi level are averaged over about 0.1 eV, so beside a steep edge they take in its tail.", "The rest of the states lies in shells that aren't named, such as most elements' outer s, or in no orbital, as between the atoms. Most metals' empty p shells aren't projected on, so their neighbours' counts and shares take in part of that weight.", "The remaining notes are on the crystal's structure and ground state.", "r²SCAN puts the magnetic metals Cr, Fe and Co too low in energy beside many of their compounds, so one that has been made can seem unstable, most of all where that element is among its competing phases."], "caution": "The crystal's structure or ground state is in some doubt; see the notes after the results.", "values": {"filled_shells": {"Co 3d": {"electrons_per_atom": 8.0, "centre_eV": -1.68, "lower_mark_eV": -3.6, "upper_mark_eV": -0.5}, "Ge 4s": {"electrons_per_atom": 1.5, "centre_eV": -8.84, "lower_mark_eV": -11.1, "upper_mark_eV": -4.9}, "Ge 4p": {"electrons_per_atom": 2.8, "centre_eV": -3.54, "lower_mark_eV": -7.4, "upper_mark_eV": -1.6}}, "states_at_the_fermi_level_per_eV_per_atom": 0.54, "mean_states_per_eV_per_atom_in_ranges_from_the_fermi_level": {"−1.5 to 0 eV": 1.41, "−0.3 to 0 eV": 0.59, "0 to 0.3 eV": 0.51, "0 to 1.5 eV": 0.49}, "shares_at_the_fermi_level_percent": {"Co 3d": 71, "Ge 4p": 22, "Ge 4s": 4, "the rest": 4}, "states_at_the_fermi_level_per_eV_per_atom_of_its_element": {"Co 3d": 0.76, "Ge 4s": 0.038, "Ge 4p": 0.23}}, "structure": {"cell": {"a": 3.49, "c": 5.064}, "sites": [["Co", "2a", 0, 0, 0], ["Ge", "2c", "1/3", "2/3", 0.25]], "relaxed_in": "r²SCAN", "starting_structure": "a calculated one from the Alexandria database"}, "ground_state": {"method": "r²SCAN", "program": "our DFT code", "energy_above_hull_meV_per_atom": 112, "magnetic_order": "none"}, "notes_on_the_results": {"notes": ["Within 1.5 eV of the Fermi level the density of states, per eV and atom and averaged over about 0.1 eV, is highest (2.39) at −0.95 eV. It stays above half of that from −1.23 to −0.48 eV. Within 1.5 eV of the Fermi level it is lowest (0.36) at the upper end of that range.", "The remaining notes are on the crystal's structure and ground state.", "The crystal lies 112 meV per atom above another structure of this formula, one built by analogy with a form of NiGe, in space group Pnma.", "Another structure of this formula, one from the Materials Project in space group P2_13, lies 27 meV per atom below the crystal."]}, "run_times": {"this_property": ["Our DFT code, r²SCAN single point with density of states (4 atoms, 1,008 k-points, 6,292-point k-mesh for the density of states): 12 s on 4 vCPUs (AMD EPYC)."]}}